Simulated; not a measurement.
{"formula": "Ca2CuFeO3Se", "space_group": "P4/nmm", "property": "band gap and magnetic moments under pressure", "method": {"name": "r²SCAN, from cells of slightly less and more volume with the shape and atoms relaxed, at 0 K", "program": "dft", "known_error": "In our tests of r²SCAN on nine mostly stiff crystals without moments, the gap's dE/d ln V was on average 1.0 eV from the measured one and its dE/dP 7 meV per GPa, though a soft crystal's error per GPa can be many times that, and those tests say nothing of a magnet's slopes."}, "notes": ["The remaining notes are on the crystal's structure and ground state.", "r²SCAN can choose the wrong magnetic order, or give one to a crystal that really has none."], "caution": "The crystal's structure or ground state is in some doubt; see the notes after the results.", "structure": {"origin_choice": 2, "cell": {"a": 3.835, "c": 15.341}, "sites": [["Ca", "2c", 0.25, 0.25, 0.199], ["Ca", "2c", 0.25, 0.25, 0.4158], ["Cu", "2a", 0.75, 0.25, 0], ["Fe", "2c", 0.25, 0.25, 0.6836], ["O", "2c", 0.25, 0.25, 0.5608], ["O", "4f", 0.75, 0.25, 0.2947], ["Se", "2c", 0.25, 0.25, 0.896]], "relaxed_in": "r²SCAN", "starting_structure": "a calculated one from the Open Quantum Materials Database"}, "values": {"gap_slope_with_pressure_meV_per_GPa": 43.3, "gap_slope_with_log_volume_eV": -4.43, "least_direct_gap_slope_with_log_volume_eV": -4.4, "log_moment_slope_with_log_volume": 0.17, "hydrostatic_bulk_modulus_GPa": 102}, "ground_state": {"method": "r²SCAN", "program": "dft", "energy_above_hull_meV_per_atom": 11, "band_gap_eV": 0.79, "magnetic_order": "antiferromagnetic"}, "notes_on_the_results": {"notes": ["With 2% less and more volume (steps of 0.02 in ln V), and the shape and atoms relaxed, in the same magnetic order, the pressure changes by +2.13 and −1.96 GPa, which is a bulk modulus of 102 GPa. Each 1% of volume changes a by 0.27% and c by 0.46%.", "The r²SCAN gap changes by +86 meV when squeezed and by −91 meV when stretched, so dE/d ln V is −4.43 eV and dE/dP is 43.3 meV per GPa.", "The least direct gap changes by +85 meV when squeezed and by −91 meV when stretched, so its dE/d ln V is −4.40 eV and its dE/dP is 43.0 meV per GPa.", "The integral of the spin density's size, which is 0.55 μB per atom, changes by −0.35% when squeezed and by +0.32% when stretched, so d ln m/d ln V is 0.17.", "The remaining notes are on the crystal's structure and ground state.", "Without a U, the gap in r²SCAN of a compound with moments on an open d shell can be several times too narrow."]}, "run_times": {"this_property": ["r²SCAN relaxation in a fixed cell, 6 runs (32 atoms, 100 k-points, spin-polarised): from 44 s (2 steps) to 92 s (6 steps) on 16 vCPUs (AMD EPYC), summing to 7.0 min.", "r²SCAN single point with band energies, 3 runs (32 atoms, 100 k-points, bands at 49 k-points, spin-polarised): 61 to 90 s each on 16 vCPUs, summing to 3.6 min.", "Together these used 2.8 vCPU-hours."]}}